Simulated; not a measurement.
{"formula": "Cu2NiF6", "space_group": "C2/c", "property": "relaxed structure and formation energy", "method": {"name": "r²SCAN+U (U = 2.4 eV on Ni)", "program": "dft", "known_error": "On oxides and halides with a U in our tests, it missed measured formation enthalpies by 0.03 eV per atom and volumes by 1% on average. Its competing phases and elements may have used any of our builds. Put on one zero, their energies agreed within 0.13 meV per atom in nine of ten, but about one magnetic run in fifty ended in another state."}, "notes": ["A learned potential took the relaxation's first steps, and DFT finished it. No distortion of lower symmetry was looked for, except any that an order of spins or orbitals brings, so the crystal may be unstable against one.", "The hull is built from a list of measured and predicted phases of these elements, in the same method. Most of those were relaxed by a learned potential and then loosely by DFT, which in a few left the potential's cell as it was.", "The energies of the metals with a U, and of O₂, F₂ and Cl₂, each have a shift that is fitted to measured formation enthalpies.", "In our tests on fluorides of Cr and Co, the method favoured the metal's higher valence by about 0.2 eV per metal atom, which bears on the energy above the hull.", "A label such as F1 counts that element's sites, in the structure's order.", "The formation energy is relative to fcc Cu, Ni's fitted energy and F₂'s fitted energy.", "Our list of phases has no other structure of this formula, so none was compared.", "r²SCAN+U can choose the wrong magnetic order, or give one to a crystal that really has none."], "caution": "Some of these results are doubtful; see the notes after them.", "values": {"formation_energy_eV_per_atom": -1.914, "energy_above_hull_meV_per_atom": 87, "band_gap_eV": 1.66, "gap_is_direct": false, "least_direct_gap_eV": 1.78, "density_g_per_cm3": 4.81, "volume_Å3_per_atom": 11.5, "magnetic_order": "antiferromagnetic", "kind_of_order_is_decided_in_this_method": true, "net_moment_μB_per_formula_unit": 0.0, "dimensions_of_bonding": 3, "is_polar": false, "nearest_neighbours_Å": {"Cu–F": 1.83, "Ni–F": 1.96}, "neighbours": {"Cu": "6 F (4 at 1.83 to 1.95 and 2 at 2.44 to 2.63 Å) [1 more F at 2.97 Å]", "Ni": "6 F (2 at 1.96, 2 at 2.03 and 2 at 2.06 Å) [NiF₆ octahedron, angles 82 to 99°]", "F1": "4 Cu (2 at 1.92 to 1.95 and 2 at 2.44 to 2.63 Å, the nearest two 103° apart)", "F2": "1 Cu at 1.93 Å and 2 Ni at 2.03 and 2.06 Å", "F3": "1 Cu at 1.83 Å and 1 Ni at 1.96 Å (Cu–F–Ni 136°)"}, "shortest_distances_of_other_pairs_Å": {"Cu–Cu": 3.04, "Ni–Ni": 3.08, "Cu–Ni": 3.51}, "lowest_mixture_of_other_formulas": [{"formula": "CuF2", "space_group": "P2_1/c", "share_of_atoms": 0.667, "formation_energy_eV_per_atom": -1.847, "structure_is_from": "the Materials Project"}, {"formula": "NiF2", "space_group": "P4_2/mnm", "share_of_atoms": 0.333, "formation_energy_eV_per_atom": -2.309, "structure_is_from": "the Materials Project"}], "energy_above_that_mixture_meV_per_atom": 87}, "structure": {"cell": {"a": 8.73, "b": 10.063, "c": 5.016, "beta": 110.04}, "sites": [["Cu", "8f", 0.1385, 0.0994, 0.1148], ["Ni", "4e", 0, 0.4112, 0.25], ["F", "8f", 0.0978, 0.0886, 0.5715], ["F", "8f", 0.1368, 0.4388, 0.6632], ["F", "8f", 0.1368, 0.2808, 0.1482]], "relaxed_in": "r²SCAN+U (U = 2.4 eV on Ni)", "before_relaxation": {"source": "a calculated one from the Alexandria database", "space_group": "C2/c", "cell": {"a": 8.885, "b": 10.09, "c": 5.217, "beta": 111.06}, "sites": [["Cu", "8f", 0.1376, 0.0984, 0.1214], ["Ni", "4e", 0, 0.4104, 0.25], ["F", "8f", 0.0975, 0.091, 0.5687], ["F", "8f", 0.1355, 0.4383, 0.6584], ["F", "8f", 0.1389, 0.282, 0.1515]]}}, "notes_on_the_results": {"notes": ["Through its 6 F, Cu shares edges with 5 Cu, and corners with 2 Cu (Cu–F–Cu 164°) and 3 Ni. Through its 6 F, Ni shares edges with 2 Ni, and corners with 6 Cu.", "Occupations of the d shells' natural orbitals, out of 1 for each spin, with U = 2.4 eV on Ni: Ni, majority 1.00 × 3, 0.99 × 2 and minority 1.00 × 3, 0.11, 0.09.", "The band gap is indirect, from the zone-boundary point k = (0, 0, 0.5) to the zone-boundary point k = (0, 1, 0). The least direct gap lies at a point near k = (0.47, 0, −0.53). Here k is in the reciprocal axes of the conventional cell.", "The crystal has moments on Cu, which has no U, and in our tests on such compounds the gap in r²SCAN+U was typically a third of HSE06's."]}, "run_times": {"relaxation_and_ground_state": ["The learned potential PET-OMat, first guess at the structure, which DFT may not use (18 atoms): 12 s on 4 vCPUs (AMD EPYC).", "r²SCAN+U single point, 11 runs (18 atoms): from 12 s (45 k-points, light settings) to 30 s (45 k-points, spin-polarised, light settings) on 4 vCPUs (AMD EPYC), summing to 4.3 min.", "r²SCAN+U single point, 18 runs (spin-polarised): from 9 s (36 atoms, 24 k-points, light settings) to 44 s (18 atoms, 200 k-points) on 16 vCPUs (AMD EPYC), summing to 4.7 min.", "r²SCAN+U relaxation, 3 runs (18 atoms, 45 k-points, spin-polarised): from 15 s (5 steps) to 25 s (6 steps) on 16 vCPUs (AMD EPYC), summing to 58 s.", "r²SCAN+U single point with band energies, 2 runs (18 atoms, 200 k-points, spin-polarised): 41 s (bands at 44 k-points) and 54 s (bands at 94 k-points) on 16 vCPUs (AMD EPYC).", "Together these used 2.2 vCPU-hours."]}}